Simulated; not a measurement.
{"formula": "NdNiAl4", "space_group": "Cmcm", "property": "surface energy and work function", "of": {"face": "(1 1 2)", "termination": "Al, with Ni at 0.19 Å beneath it as cut"}, "method": {"name": "r²SCAN on a slab", "program": "our DFT code", "known_error": "In our r²SCAN tests, work functions were 0.2 eV too low on average and up to 0.7 (37 faces of 16 crystals), and five elements' mean surface energies within 21% of measurement; compounds' are untested."}, "notes": ["The slab has no spin, so any moment that Ni would take up at the face is left out.", "The surface stress is rough: in our test on one face of a metal, it went from 0.8 to 1.9 N/m with the mesh and the thickness.", "The cut breaks 16.7 Al–Al (2.59 to 3.30 Å), 16.7 Nd–Al (3.12 to 3.35 Å), 7.2 Ni–Al (2.39 to 2.48 Å) and 2.4 Nd–Ni (3.25 Å) bonds per nm², for the two new faces together.", "The slab is bare and stoichiometric. A learned potential (PET-OMat) chose its cut and starting positions, from which r²SCAN relaxed it. A reconstruction may have been missed, and no other thickness was tried.", "The remaining notes are on the crystal's structure and ground state.", "Nd is calculated as trivalent, with its 4f electrons held in the core, so their moment and levels are left out. Its PAW file is pslibrary's, regenerated with an added f projector that was set by agreement with VASP."], "caution": "The crystal's structure or ground state is in some doubt; see the notes after the results.", "structure": {"cell": {"a": 4.101, "b": 15.723, "c": 6.607}, "sites": [["Nd", "4c", 0, 0.3859, 0.25], ["Ni", "4c", 0, 0.7255, 0.25], ["Al", "4a", 0, 0, 0], ["Al", "4c", 0, 0.5799, 0.25], ["Al", "8f", 0, 0.192, 0.0539]], "relaxed_in": "r²SCAN", "starting_structure": "a calculated one from the Materials Project", "slab": {"atoms": 60, "thickness_A": 12.7, "surface_cell": {"a": 8.12, "b": 10.53, "gamma": 101.3}}}, "values": {"surface_energy_J_per_m2": 1.4, "work_function_eV": 4.12, "tensile_surface_stress_averaged_over_directions_N_per_m": 1.3, "outer_atoms_move_out_from_slab_middle_A": {"Al": -0.07}}, "ground_state": {"method": "r²SCAN", "program": "our DFT code", "energy_above_hull_meV_per_atom": 5, "magnetic_order_without_4f_moments": "none"}, "notes_on_the_results": {"notes": ["The remaining notes are on the crystal's structure and ground state.", "Learned potentials relaxed some other structures of this formula and put them higher, and DFT didn't calculate them, so one may still be lower."]}, "run_times": {"this_property": ["The learned potential PET-OMat, first guess at the structure, which DFT may not use (12 atoms): 14 s on 4 vCPUs (AMD EPYC).", "The learned potential PET-OMat, screening and relaxations of candidate slabs, 3 runs (at most 112 atoms): from 40 s (1 face) to 2.8 min (14 faces) on 16 vCPUs (Intel Xeon), summing to 4.2 min.", "Our DFT code, r²SCAN relaxation in a fixed cell, 4 runs (cell with vacuum): from 26 s (24 atoms, 54 k-points, 4 steps) to 99 s (60 atoms, 20 k-points, 6 steps) on 16 vCPUs (Intel Xeon), summing to 3.6 min.", "Our DFT code, r²SCAN single point, 8 runs: from 29 s (12 atoms, 1,134 k-points) to 2.1 min (60 atoms, 42 k-points, cell with vacuum) on 16 vCPUs (Intel Xeon), summing to 8.0 min.", "Together these used 4.2 vCPU-hours.", "These runs were for 4 cuts of its faces together."]}}